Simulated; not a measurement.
{"formula": "Ba7Fe7F34", "space_group": "C2/m", "property": "Bader charges", "method": {"name": "r²SCAN+U (U = 2.5 eV on Fe), with Bader's analysis of the density", "program": "our DFT code", "known_error": "In our tests on over 100 crystals, our DFT code's and VASP's mean charges of an element differed by 0.01 e in the median, and by about 0.3 e at most, in perchlorates, where our DFT code's match a calculation with all the electrons."}, "notes": ["Sites are numbered by element in the order of the structure's list, and are given only where an element's atoms differ by 0.05 e or more.", "A Bader charge is not an oxidation state: in a salt it's usually smaller, and in an alloy it also counts how the atoms share the space.", "Our own script averages the atoms' charges, and gives any maximum of the density on a bond between two like atoms of a non-metal or metalloid to those atoms.", "The remaining notes are on the crystal's structure and ground state.", "In our tests on five chlorides and bromides, the gap in r²SCAN with a U was up to 1.5 eV too narrow. We have tested no fluoride, whose gap may be several eV too narrow.", "r²SCAN+U can choose the wrong magnetic order, or give one to a crystal that really has none."], "caution": "The crystal's structure or ground state is in some doubt; see the notes after the results.", "values": {"mean_charges_e": {"Ba": 1.76, "Fe": 2.06, "F": -0.79}, "charges_of_unlike_sites_e": {"Fe1": 1.6, "Fe2": 2.14, "Fe3": 2.13}, "mean_basin_volumes_Å3": {"Ba": 23.5, "Fe": 7.7, "F": 14.7}}, "structure": {"cell": {"a": 17.067, "b": 11.383, "c": 7.692, "beta": 101.89}, "sites": [["Ba", "2a", 0, 0, 0], ["Ba", "4i", 0.2641, 0, 0.1312], ["Ba", "8j", 0.1412, 0.2989, 0.2975], ["Fe", "2d", 0, 0.5, 0.5], ["Fe", "4i", 0.1745, 0, 0.5413], ["Fe", "8j", 0.1098, 0.243, 0.7993], ["F", "4i", 0.1133, 0, 0.3025], ["F", "4i", 0.2533, 0, 0.7624], ["F", "4i", 0.4359, 0, 0.6829], ["F", "8j", -0.0004, 0.2053, 0.2026], ["F", "8j", 0.085, 0.3621, 0.6117], ["F", "8j", 0.1087, 0.1233, 0.6111], ["F", "8j", 0.1198, 0.3688, 0.9677], ["F", "8j", 0.134, 0.1304, 0.9958], ["F", "8j", 0.2217, 0.2602, 0.8045], ["F", "8j", 0.2392, 0.1182, 0.4552]], "relaxed_in": "r²SCAN+U (U = 2.5 eV on Fe)", "starting_structure": "a calculated one from the Materials Project"}, "ground_state": {"method": "r²SCAN+U", "program": "our DFT code", "energy_above_hull_meV_per_atom": 0, "magnetic_order": "ferrimagnetic", "kind_of_order_is_decided_in_this_method": false}, "notes_on_the_results": {"notes": ["The remaining notes are on the crystal's structure and ground state.", "The magnetic order is undecided, since the lowest states are too close to rank with confidence."]}, "run_times": {"this_property": ["Our DFT code, r²SCAN+U single point with Bader charges (48 atoms, 60 k-points, spin-polarised): 3.5 min on 16 vCPUs (AMD EPYC)."]}}